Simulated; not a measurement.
{"formula": "CdGa2SiO6", "space_group": "C2/c", "property": "refractive index and optical absorption", "method": {"name": "r²SCAN by independent particles, moved to HSE06's gap, without excitons, local fields, phonons or spin–orbit coupling", "program": "dft", "known_error": "In our tests on 54 crystals with direct gaps over 1.2 eV, it missed the refractive index measured below the gap by 3% on average, while Abbe numbers were about a quarter too high, and absorption near the edge was often only half the measured."}, "notes": ["The remaining notes are on the crystal's structure and ground state.", "The gap in r²SCAN is typically 20 to 30% too narrow, by our tests."], "values": {"refractive_index_at_long_wavelengths": 1.76, "electronic_permittivity": 3.11, "refractive_index_at_589_nm": 1.79, "refractive_index_at_589_nm_by_polarisation": {"at 11° from a": 1.77, "along b": 1.79, "at 14° from c": 1.8}, "birefringence_at_long_wavelengths": 0.033, "birefringence_at_589_nm": 0.032, "abbe_number": 43, "onset_of_direct_absorption_at_1_per_μm_eV": 4.18, "onset_above_band_gap_eV": 0.17, "onset_of_direct_absorption_at_10_per_μm_eV": 5.66, "direct_absorption_at_589_nm_per_μm": 0, "efficiency_of_an_ideal_solar_cell_0.5_μm_thick_by_direct_absorption_percent": 0.0}, "structure": {"cell": {"a": 8.94, "b": 10.718, "c": 5.666, "beta": 115.23}, "sites": [["Cd", "4e", 0, 0.1066, 0.25], ["Ga", "8f", 0.1331, 0.4183, 0.1613], ["Si", "4e", 0, 0.8149, 0.25], ["O", "8f", 0.0945, 0.2559, 0.027], ["O", "8f", 0.1238, 0.4363, 0.4805], ["O", "8f", 0.1248, 0.0889, 0.692]], "relaxed_in": "r²SCAN", "starting_structure": "a calculated one from the Alexandria database"}, "ground_state": {"method": "r²SCAN", "program": "dft", "energy_above_hull_meV_per_atom": 77, "magnetic_order": "none"}, "notes_on_the_results": {"notes": ["Every transition is moved up by 1.12 eV, which makes the least direct gap 4.05 eV, as in HSE06. The band gap in HSE06 is 4.01 eV, and without phonons nothing is absorbed between the two.", "The transition across r²SCAN's least direct gap, at Γ, is weak: its Kane energy 2|p|²/m is 0.84 eV, as a mean over polarisations. The first transition at that point whose mean Kane energy is 1 eV or more lies 0.62 eV higher.", "Some polarisation reaches 1 per μm at 4.07 eV, and at 4.68 eV all of them do, a spread of 0.60 eV. The first polarisation lies at 48° from a and the last at 20° from c, 87° apart.", "Up to 11 eV, the mean ε₂, smoothed by 0.1 eV, has a peak of 2.6 at 9.4 eV.", "The onsets share the error of HSE06's gap. In our tests on crystals other than halides to which it gave 4 to 6 eV, HSE06 missed 14 measured band gaps by 0.4 eV on average, nearly always too narrow, and 28 edges of absorption by as much, either way."]}, "run_times": {"this_property": ["HSE06 single point with band energies (20 atoms, 36 k-points, bands at 4 k-points): 32 s on 16 vCPUs (Intel Xeon).", "r²SCAN single point with independent-particle optics (20 atoms, 75 k-points, 142 bands, k·p interpolation between the k-points): 2.2 min on 4 vCPUs (Intel Xeon).", "r²SCAN single point with independent-particle optics (20 atoms, 75 k-points, 1 k-point for the optics, 31 empty bands): 52 s on 4 vCPUs (Intel Xeon).", "Together these used 21 vCPU-minutes."]}}